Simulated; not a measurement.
{"formula": "YAg2SnSe4", "space_group": "P2/m", "property": "Mössbauer parameters", "of": {"nucleus": "119Sn"}, "method": {"name": "r²SCAN", "program": "dft", "known_error": "In our tests its isomer shifts missed 27 measured ones by 0.12 mm/s on average, and its splittings were typically a quarter off, and too large for tin(II)."}, "notes": ["The parameters are for atoms at rest. Velocities are for the γ ray of 23.87 keV. The splitting has the sign of eQVzz, for the excited level's tabulated quadrupole moment Q of −132 mb (Stone, IAEA, INDC(NDS)-0833, 2021).", "The isomer shift is against CaSnO₃ or SnO₂, from the density at the nucleus by a straight line that is fitted to the measured shifts of 27 sites. How well it ranks similar crystals hasn't been tested.", "Spin–orbit coupling is left out, which can move the gradients at and beside Sn. In our tests it moved some heavy elements' by next to nothing, and Bi's in Bi₂Se₃ by over half.", "Where the asymmetry is near 1, the signs and Vzz's axis say little."], "structure": {"cell": {"a": 6.904, "b": 4.091, "c": 7.141, "beta": 110.16}, "sites": [["Ag", "1a", 0, 0, 0], ["Ag", "1f", 0, 0.5, 0.5], ["Y", "1e", 0.5, 0.5, 0], ["Sn", "1g", 0.5, 0, 0.5], ["Se", "2m", 0.2529, 0, 0.7489], ["Se", "2n", 0.2465, 0.5, 0.248]], "relaxed_in": "r²SCAN", "starting_structure": "a calculated one from the Alexandria database"}, "values": {"sites": {"Sn": {"isomer_shift_mm_per_s": 2.86, "quadrupole_splitting_mm_per_s": 0.1, "Vzz_1e21_V_per_m2": 1.05, "asymmetry": 0.97}}}, "ground_state": {"method": "r²SCAN", "program": "dft", "energy_above_hull_meV_per_atom": 34, "magnetic_order": "none"}, "notes_on_the_results": {"notes": ["At Sn the asymmetry is so near 1 that the quadrupole splitting and Vzz have no sign.", "By Löwdin's projections, Sn's valence shell holds 1.66 s and 1.85 p electrons, of which the p orbital along the axis of Vzz holds 0.61 electrons, and the two across it 0.62 each on average. These counts move charge from anions to cations, so they compare only between sites with like neighbours, and to about 0.03 electron. In our tests an imbalance of under 0.2 electron followed the gradient poorly. In a few test crystals an s electron was worth about +3.6 mm/s of shift, and a p electron −0.4."]}, "run_times": {"this_property": ["r²SCAN single point with electric field gradients, 2 runs (8 atoms): 20 s (1,008 k-points) and 32 s (2,000 k-points) on 16 vCPUs (AMD EPYC).", "r²SCAN single point (8 atoms, 432 k-points): 20 s on 16 vCPUs (AMD EPYC).", "Together these used 19 vCPU-minutes."]}}